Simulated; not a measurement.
{"title": "Diffusion of K through RhSi, by Si vacancies", "series": ["Guests in RhSi, on the Si site", "K in silicides, on a non-metal's site"], "method": "Plane-wave PAW DFT in our DFT code, in a neutral periodic cell of the ideal crystal, of fixed size, at 0 K, with no zero-point energy or spin–orbit coupling. The learned potential PET-OMat-S 1.0 proposed starting structures, and gives none of the values. r²SCAN relaxed them with quicker settings: a 2×2×2 k-mesh, a smearing of 0.2 eV, coarser grids, larger cores for a host's late metals, and plane waves that fade out around 390 eV. r²SCAN's energies are single points at those structures, on a 6×6×5 mesh (interpolated from a coarser one) with that cutoff at 450 eV and a search for lower electronic and magnetic states, and are extrapolated from a smearing of 0.1 eV to none. PBEsol, RPBE and optB86b-vdW gave single points on the coarse mesh, with spin only where r²SCAN has moments and with those structures stretched to each one's own lattice, and take r²SCAN's correction for the mesh.", "search": "The potential found 20 forms and tried 94 paths between them. r²SCAN then made 18 relaxations, screened the saddles that could matter by single points, and made 13 climbing-image elastic bands, from bent starts. No saddle's vibrations were calculated. The search allows one vacancy, within 4.9 Å of the guest, and at most one host atom on a wrong site, so it leaves out clusters of vacancies. This is diffusion through the perfect lattice, while in a real film grain boundaries are often much faster.", "definitions": "The migration barrier is the highest saddle of the lowest path found on which the guest can travel without end, over the defect's lowest form. The pair has to travel as a whole, so the vacancy must also get round the guest, or leave it and come back. A binding energy is positive where the two attract. The activation energies are the highest saddle over the lone guest on its site, with and without the cost of making the vacancy, and hold at low temperature while few guests are paired. But where a vacancy costs less than the binding energy, most guests on these sites are paired in equilibrium, so the one with equilibrium vacancies counts from the pair, and equals the migration barrier. Clusters aren't allowed for. A guest that prefers another sort of site has to pay that difference too. A removed host atom goes to a reservoir at either of two limits. Each is where the host meets that pure element (face-centred cubic Rh; diamond-cubic Si) or, if that comes first, where the other element's vacancies cost nothing. Each method has its own limits, which are named as in r²SCAN. These are outer bounds, which ignore antisites, the host's other compounds and any that the guest would form. A relaxation volume is by how much the defect would swell the crystal at a fixed shape (which the bulk modulus also assumes), and directions are on the conventional cell's three axes.", "known_errors": "Against measurements, the main method's activation energies with equilibrium vacancies, taken at a pure element's chemical potential or midway between the two and not at these records' narrower limits, were 51% off on average (2.25 eV, and at worst 101% too high, for Mo in MoSi₂) for 10 cases in TiC, ZrC, NbC, NiAl, MoSi₂, TiSi₂, CoSi₂ and TiN, and 9 were too high. That misses our mark for the values. The other functionals erred alike. The cell's size and the search's limits explain a part. The rest, which wasn't tested, is probably that real samples are off stoichiometry, and diffuse by clusters of defects or along boundaries. So diffusion in a real film may be many decades faster. The barrier wasn't checked apart from the other terms. In tests, a final mesh 1.6 times as dense moved 9 barriers by 0.01 eV on average (0.4% of their size, and 0.03 eV at most), and 21 vacancies' formation energies by 0.03 eV on average (1.4% of their size, and 0.13 eV at most). Cells of twice the size moved 14 barriers by 0.09 eV on average (3.0% of their size, and 0.39 eV at most), and 12 vacancies' formation energies by 0.07 eV on average (2.3% of their size, and 0.29 eV at most). VASP in our DFT code's place moved 7 barriers by 0.01 eV on average (0.3% of their size, and 0.02 eV at most), and 4 vacancies' formation energies by 0.01 eV on average (0.3% of their size, and 0.02 eV at most). The search can miss a lower path or form. Of 53 routes that a test searched again, twice as hard and with other potentials, 4 ended with a saddle or a resting form over 0.1 eV lower, and 2 with one that much higher, by up to 23% of the barrier. Binding energies are less sure in proportion. The denser mesh moved 7 of them by 0.03 eV on average (9% of their size, and 0.06 eV at most), and the larger cells moved 10 by 0.04 eV (10%, and 0.14 eV at most).", "doubts": ["Some of these results are doubtful; see the notes after them."], "host": {"name": "RhSi", "structure": "MnP type", "space_group": "Pnma (62)", "r²SCAN lattice constants, Å": [5.545, 3.092, 6.376], "r²SCAN bulk modulus, GPa": 218, "supercell": "96 sites, at least 11.26 Å from their images", "formation energy, eV per atom": {"r²SCAN": -0.85, "PBEsol": -0.88, "RPBE": -0.79, "optB86b-vdW": -0.78}, "r²SCAN mean Bader charges, e": {"Rh": -0.81, "Si": 0.81}, "r²SCAN chemical potentials, in eV from the pure elements'": {"Rh-rich": {"Rh": 0.0, "Si": -1.69}, "Si-rich": {"Rh": -1.69, "Si": 0.0}}}, "values": {"migration barrier, eV": {"r²SCAN": 2.22, "PBEsol": 2.23, "RPBE": 2.0, "optB86b-vdW": 2.22}, "vacancy's formation energy, eV": {"against pure Si": {"r²SCAN": 3.07, "PBEsol": 3.29, "RPBE": 2.79, "optB86b-vdW": 3.06}, "Rh-rich": {"r²SCAN": 1.38, "PBEsol": 1.52, "RPBE": 1.21, "optB86b-vdW": 1.49}, "Si-rich": {"r²SCAN": 3.07, "PBEsol": 3.29, "RPBE": 2.79, "optB86b-vdW": 3.06}}, "activation energy with equilibrium vacancies, eV": {"Rh-rich": {"r²SCAN": 2.22, "PBEsol": 2.24, "RPBE": 2.0, "optB86b-vdW": 2.22}, "Si-rich": {"r²SCAN": 3.69, "PBEsol": 4.01, "RPBE": 3.28, "optB86b-vdW": 3.73}}, "binding energy of the lowest pair, eV": {"r²SCAN": 1.6, "PBEsol": 1.51, "RPBE": 1.52, "optB86b-vdW": 1.55}, "activation energy at a fixed concentration of vacancies, eV": {"r²SCAN": 0.62, "PBEsol": 0.73, "RPBE": 0.48, "optB86b-vdW": 0.68}, "r²SCAN binding energy of a pair 4.83 Å apart, partly with the quicker settings, eV": 0.14, "the path's highest hop that moves the guest": {"in which": "the guest moves 2.59 Å and an atom of Rh moves 1.53 Å", "its top over the lowest pair, eV": {"r²SCAN": 2.22, "PBEsol": 2.29, "RPBE": 2.0, "optB86b-vdW": 2.22}}, "directions": "That barrier is for travel along [0 1 0] or any equivalent. A vacancy that goes further than 4.9 Å from the guest wasn't tried, and might open more directions at that barrier.", "migration barrier in all three dimensions (an upper bound), eV": {"r²SCAN": 2.9, "PBEsol": 3.07, "RPBE": 2.68, "optB86b-vdW": 2.92}, "agreement": "r²SCAN, PBEsol, RPBE and optB86b-vdW put the migration barrier from 2.00 to 2.23 eV, a spread of 10% of r²SCAN's value."}, "rates": {"about": "Each is log₁₀ of a rate in s⁻¹, as ν exp(−E/kT) with that functional's energy. ν is 3.4 THz, the frequency in a sine-shaped well of the limiting hop's r²SCAN height, length and mass. That leaves out the entropy and the number of equivalent hops, which can add two or more decades, and an error of 0.1 eV is 0.75 decades at 400 °C.", "one pair's passages over the highest saddle": {"100 °C": {"r²SCAN": -17.5, "PBEsol": -17.6, "RPBE": -14.5, "optB86b-vdW": -17.5}, "400 °C": {"r²SCAN": -4.1, "PBEsol": -4.2, "RPBE": -2.5, "optB86b-vdW": -4.1}, "800 °C": {"r²SCAN": 2.1, "PBEsol": 2.0, "RPBE": 3.1, "optB86b-vdW": 2.1}}}, "the lowest form, in r²SCAN": {"form": "The guest lies off the sites, 0.98 Å from the nearest. Empty or shared sites: Si (1.0 Å from the guest), Rh (1.4 Å from the guest), Si (3.9 Å from the guest). An atom of Rh (3.1 Å from the guest) lies off the sites, 2.28 Å from an atom of Si.", "guest's nearest atoms' distances, Å": {"Rh": [2.63, 2.68, 2.68, 3.14, 3.26, 3.26, 3.37, 3.37], "Si": [3.09, 3.09, 3.18, 3.18, 3.22, 3.22, 3.24, 3.24]}, "guest's Bader charge, e": 0.64, "guest's Bader volume, Å³": 13.8, "guest's moment, μB": 0.0, "relaxation volume, Å³": 6.9, "atoms around the guest (x y z from it, Å)": "Rh -1.90 0.00 -1.82; Rh 1.05 -1.80 1.68; Rh 1.05 1.80 1.68; Si -0.10 -1.57 -2.66; Si -0.10 1.57 -2.66; Rh 1.56 0.00 -2.73; Si -2.81 -1.48 -0.06; Si -2.81 1.48 -0.06; Si -0.76 -3.06 0.64; Si -0.76 3.06 0.64; Si 2.81 -1.62 -0.05; Si 2.81 1.62 -0.05; Rh -1.83 -1.56 2.20; Rh -1.83 1.56 2.20; Rh 1.03 -3.04 -1.03; Rh 1.03 3.04 -1.03"}, "the highest saddle, in r²SCAN": {"on a hop in which": "the guest moves 2.59 Å and an atom of Rh moves 1.53 Å", "guest's nearest atoms' distances, Å": {"Rh": [2.51, 2.64, 2.8, 2.81, 2.98, 3.09], "Si": [2.92, 3.03, 3.17]}, "guest's Bader charge, e": 0.61, "guest's Bader volume, Å³": 14.0, "guest's moment, μB": 0.0, "relaxation volume, Å³": 18.3, "atoms around the guest (x y z from it, Å)": "Rh -1.27 0.60 2.08; Rh -1.19 2.15 -0.95; Rh 1.94 -1.17 -1.65; Rh -0.55 -2.09 -1.81; Si 0.57 -2.86 0.12; Rh 1.67 0.42 2.43; Si 2.74 -1.07 0.73; Rh 1.71 2.07 -1.52; Si -2.06 0.29 -2.38; Si 2.63 1.88 0.74; Si -0.15 -1.11 3.26; Rh -1.17 -2.77 1.77"}, "path": {"about": "Energies here are r²SCAN's with the quicker settings, over form A, which is the lowest with the final ones. These hops can be repeated without end, and each round advances the guest by 1.55 Å along [0 1 0] on average.", "forms": {"A": {"energy, eV": 0.0, "form": "The guest lies off the sites, 0.98 Å from the nearest. Empty or shared sites: Si (1.0 Å from the guest), Rh (1.4 Å from the guest), Si (3.9 Å from the guest). An atom of Rh (3.1 Å from the guest) lies off the sites, 2.28 Å from an atom of Si."}, "B": {"energy, eV": 1.02, "form": "The guest is on a site of Si, 0.37 Å from its centre. Empty site: Si (3.5 Å from the guest)."}, "C": {"energy, eV": 1.91, "form": "The guest is on a site of Si, 0.18 Å from its centre. Empty or shared sites: Si (3.7 Å from the guest), Si (3.7 Å from the guest). An atom of Si (3.1 Å from the guest) lies off the sites, 2.36 Å from an atom of Rh."}, "D": {"energy, eV": 1.62, "form": "The guest lies off the sites, 1.13 Å from the nearest. Empty or shared sites: Si (1.1 Å from the guest), Rh (1.3 Å from the guest), Si (3.0 Å from the guest). An atom of Rh (3.0 Å from the guest) lies off the sites, 2.19 Å from an atom of Si."}}, "hops": [{"from": "B", "to": "C", "in which": "an atom of Si moves 1.63 Å", "top, eV": 2.05}, {"from": "C", "to": "B", "in which": "an atom of Si moves 1.63 Å", "top, eV": 2.05}, {"from": "B", "to": "D", "in which": "the guest moves 2.59 Å and an atom of Rh moves 1.53 Å", "top, eV": 2.2}, {"from": "D", "to": "B", "in which": "an atom of Rh moves 1.5 Å", "top, eV": 1.71}]}, "notes_on_the_results": {"doubts": ["The host's atoms are arranged otherwise in the lowest pair than round the lone vacancy. The other methods take r²SCAN's choice for each, which may itself make their binding energies differ."]}, "run_times": ["r²SCAN relaxation of the perfect supercell, in our DFT code (96 atoms): 36 s on 16 vCPUs (AMD EPYC).", "r²SCAN single points at the full cutoff, on the fine mesh with a search for lower electronic states, and on the coarse mesh, in our DFT code, 10 runs (95 to 96 atoms): 27 to 65 s each on one H100.", "single points in PBEsol, RPBE, optB86b-vdW, in our DFT code, 4 runs (95 to 96 atoms): 8 to 39 s each on one H100.", "relaxations of a reference crystal or molecule in each functional, in our DFT code, 8 runs (1 to 8 atoms): 6 to 69 s each on 8 vCPUs (AMD EPYC).", "a search for forms and paths with the learned potential PET-OMat-S 1.0, which only proposes structures (95 atoms): 590 s on 8 vCPUs (Intel Xeon).", "a stretch of the search for the lowest path, which is many r²SCAN relaxations and elastic bands, in our DFT code (95 atoms): 168 s on one H100.", "a search for single sites' forms with the learned potential PET-OMat-S 1.0, which only proposes structures, 2 runs (95 to 96 atoms): 86 to 235 s each on 4 vCPUs (AMD EPYC).", "r²SCAN relaxations of one site, in our DFT code, 2 runs (95 to 96 atoms): 59 to 111 s each on 8 vCPUs (AMD EPYC, AMD EPYC 9755)."]}